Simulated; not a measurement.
{"formula": "K3CeBr7", "space_group": "Cm", "property": "band gap", "method": {"name": "HSE06, without phonons or spin–orbit coupling, but for the values that name the coupling", "program": "dft", "known_error": "In our three tests on gaps that end in an empty f level, HSE06 without spin–orbit coupling lay 0 to 1.1 eV above the measured optical gap."}, "notes": ["Coordinates of k are in the reciprocal axes of the conventional cell.", "The remaining notes are on the crystal's structure and ground state.", "r²SCAN leaves the 4f electron of trivalent Ce at the Fermi level, which can make an insulator a metal. A partly filled 4f shell has several states in r²SCAN, and a calculation can end in one that is up to 0.1 eV per atom above the lowest."], "caution": "The crystal's structure or ground state is in some doubt; see the notes after the results.", "structure": {"cell": {"a": 11.169, "b": 10.112, "c": 8.549, "beta": 126.24}, "sites": [["K", "2a", 0, 0, 0], ["K", "4b", 0.0098, 0.2832, 0.6044], ["Ce", "2a", 0.5613, 0, 0.1585], ["Br", "2a", 0.3613, 0, 0.258], ["Br", "2a", 0.7068, 0, 0.9779], ["Br", "2a", 0.8708, 0, 0.5294], ["Br", "4b", 0.1233, 0.2388, 0.325], ["Br", "4b", 0.3618, 0.1773, 0.8448]], "relaxed_in": "r²SCAN+rVV10", "starting_structure": "a calculated one from the Alexandria database"}, "values": {"band_gap_eV": 1.54, "gap_type": "direct", "valence_top_at": "zone-boundary point k = (0, 0, 0.5)", "conduction_bottom_at": "zone-boundary point k = (0, 0, 0.5)", "least_direct_gap_eV": 1.54, "band_gap_with_spin_orbit_eV": 1.45}, "ground_state": {"method": "r²SCAN+rVV10", "program": "dft", "energy_above_hull_meV_per_atom": 58, "band_gap_eV": 0.6, "magnetic_order": "none"}, "notes_on_the_results": {"notes": ["The gap with spin–orbit coupling is HSE06's, less the 0.09 eV that the coupling takes from the gap in r²SCAN on this structure.", "The remaining notes are on the crystal's structure and ground state.", "Its Ce comes out tetravalent, with no moment, which is doubtful in a compound without N, O, F or Cl: in our tests Ce was trivalent in all 30 such compounds that had a gap and a measured structure, though most of their formulas ask for that. So the real crystal, if it exists, may have moments on Ce, and then a narrower gap or none, whatever the method's usual error."]}, "run_times": {"this_property": ["HSE06 single point with band energies (11 atoms, 45 k-points, bands at 5 k-points): 6.4 min on 16 vCPUs (Intel Xeon).", "r²SCAN single point, 2 runs (11 atoms): 22 s (3×3×3 k-mesh) and 27 s (100 k-points) on 4 vCPUs (Intel Xeon).", "r²SCAN single point with band energies (11 atoms, 60 k-points, bands at 116 k-points): 27 s on 16 vCPUs (Intel Xeon).", "r²SCAN single point with band energies (11 atoms, 60 k-points, bands at 15 k-points): 25 s on 4 vCPUs (Intel Xeon).", "r²SCAN+SOC single point with band energies (11 atoms, 45 k-points, with a search for the band edges over many further k-points): 79 s on 16 vCPUs (Intel Xeon).", "Together these used 2.3 vCPU-hours.", "Of these, the runs added for a study of the band edges with spin–orbit coupling (methods run: r²SCAN, r²SCAN+SOC) used 33 vCPU-minutes.", "A calculation may also rest on runs that weren't added for it."]}}